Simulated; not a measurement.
{"material": "RhO₂ on GaN(0001)", "family": "contacts to nitride semiconductors", "design": {"semiconductor": "GaN", "face": "(0001)", "contact": "RhO2"}, "name": "RhO₂ on GaN(0001)", "semiconductor": "GaN", "semiconductor_face": "(0001)", "contact": "RhO2", "contact_structure": "relaxed from COD 1538934", "contact_space_group": "P4_2/mnm", "spin": "none, so any magnetic order is left out", "terminating_element": null, "segregated_element": null, "method": "Periodic cells of alternating semiconductor and contact, each with two interfaces and its own orientation of the contact, which takes the strain. The learned potential PET-MAD chose each cell's endings and arrangement. Our DFT code then relaxed all but the semiconductor's middle in r²SCAN (PAW, 480 eV). A barrier joins r²SCAN's Fermi level to the bulk's HSE06 band edges through the electrostatic potential in that middle, with spin–orbit coupling in the valence edge. It is the named face's, and the interface energy is the mean of that face's and the opposite one's. The interface energy is against the bulk semiconductor and the strained contact, whose strain energy is the learned potential's, at the chemical potentials given, which are in the middle of any range that is left free, and against the pure element for any added atoms. That with no reservoir has each cell at the potentials that favour it least, of those that the two crystals allow. A relaxation has settled once its forces are under 0.12 eV/Å and the next step promises under 0.03 eV, or once they are under 0.35 eV/Å and two steps have gained under 0.03 eV.", "check_against_measurements": {"summary": "This method failed its comparison with measurements on such contacts. Against published electron barriers of 13 contacts on GaN and AlN, it was 1.16 eV off (root mean square), though studies of n-type and p-type layers differ by more than that among themselves. Within one study, the difference between two contacts was 1.00 eV off, which is worse than the 0.42 eV of predicting none. AlGaN₂, BN, most compounds and interface energies are unchecked. That comparison came before the search was made to favour stoichiometric faces, and a rerun of most of its cases was still worse than predicting none. The calculated gaps of GaN and AlN are 3.15 and 5.61 eV, against a measured 3.43 (Liu et al., MRS Proceedings) and 6.02 (Physical Review B 82, 075208, 2010). So these values are this method's, and aren't known to be a real contact's.", "properties": {}}, "notes": ["on this polar face the barrier is rough, as the potential's slope in the semiconductor's middle is followed in a straight line to the face", "every interface is clean and at 0 K; the search lets the outer 3 to 4 Å of each crystal mix, which for a reactive metal can take up most or all of the contact, as that may be only 11 Å thick", "the search is short and can miss the lowest arrangement, and the barriers have no image lowering or band bending", "the k-mesh is shifted to leave out the zone's centre, so states at a band's very edge aren't sampled; a negative barrier means that the Fermi level lies in the band, and its size is rough", "VASP supplied the band edges' small steps from the k-mesh to the true extrema, and the spin–orbit shift", "in choosing the cells, any more or less N than a stoichiometric face has was priced at whichever end of the semiconductor's range of chemical potentials favours it least", "the search could add or remove outer atoms, so the element that meets the contact needn't be the one that usually ends this face"], "caution": "Some of these results are doubtful; see the notes after them.", "electron_barrier_eV": 0.78, "hole_barrier_eV": 2.37, "hse06_band_gap_eV": 3.15, "interface_energy_J_per_m2": -1.45, "interface_energy_with_no_reservoir_J_per_m2": 0.16, "values_are": "means over the cells", "cells_without_a_result": 0, "barrier_standard_error_eV": 0.83, "barrier_standard_error_is": "from these cells' scatter", "chemical_potentials_against_the_elements_eV": {"Ga": -0.65, "N": -0.65, "Rh": -1.43, "O": -0.71}, "cells": [{"contact_face": "(101)", "contact_strains_percent": [6.6, 1.4], "area_angstrom2": 52.8, "formula": "Ga60N53O49Rh20", "electron_barrier_eV": 1.61, "hole_barrier_eV": 1.54, "interface_energy_J_per_m2": -1.83, "rough_electron_barrier_at_the_opposite_face_eV": 1.93, "k_mesh": [6, 4, 1], "largest_force_eV_per_angstrom": 0.059, "relaxation_settled": true, "thickest_mixed_layer_angstrom": 1.0, "contact_atoms": 69, "contact_atoms_over_3.6_angstrom_from_the_semiconductors": 37, "structure_from_the_learned_potential": {"lattice_angstrom": [[0.0, 5.523, 0.0], [-9.565, 0.0, 0.0], [-1.097, -1.951, 38.46]], "species": ["O", "O", "O", "O", "Rh", "Rh", "Rh", "Rh", "O", "O", "O", "O", "O", "O", "O", "O", "Ga", "Ga", "Ga", "Ga", "Ga", "O", "O", "Ga", "N", "N", "N", "N", "N", "N", "Ga", "Ga", "Ga", "Ga", "Ga", "Ga", "N", "N", "N", "N", "N", "N", "Ga", "Ga", "Ga", "Ga", "Ga", "Ga", "N", "N", "N", "N", "N", "N", "Ga", "Ga", "Ga", "Ga", "Ga", "Ga", "N", "N", "N", "N", "N", "N", "Ga", "Ga", "Ga", "Ga", "Ga", "Ga", "N", "N", "N", "N", "N", "N", "Ga", "Ga", "Ga", "Ga", "Ga", "Ga", "N", "N", "N", "N", "N", "N", "Ga", "Ga", "Ga", "Ga", "Ga", "Ga", "N", "N", "N", "N", "N", "N", "Ga", "Ga", "Ga", "Ga", "Ga", "Ga", "N", "N", "N", "N", "N", "N", "Ga", "Ga", "Ga", "Ga", "Ga", "Ga", "O", "N", "N", "N", "N", "N", "Ga", "Ga", "Ga", "Ga", "Ga", "Ga", "O", "O", "O", "O", "O", "O", "Rh", "Rh", "Rh", "Rh", "O", "O", "O", "O", "O", "O", "O", "O", "Rh", "Rh", "Rh", "Rh", "O", "O", "O", "O", "O", "O", "O", "O", "Rh", "Rh", "Rh", "Rh", "O", "O", "O", "O", "O", "O", "O", "O", "Rh", "Rh", "Rh", "Rh", "O", "O", "O", "O"], "cartesian_positions_angstrom": [[-8.968, 5.262, -15.869], [-0.196, 2.446, -15.869], [-4.938, 2.496, -15.843], [-4.113, 5.279, -15.819], [-5.741, 4.256, -15.269], [-3.381, 1.56, -15.24], [-8.102, 1.464, -15.266], [-0.91, 4.144, -15.245], [-7.317, 3.154, -14.648], [-6.577, 0.385, -14.608], [-2.388, 3.106, -14.419], [-1.736, 0.46, -13.465], [-0.269, 3.829, -13.341], [-9.073, 1.53, -13.354], [-4.033, 1.536, -13.306], [-4.809, 4.499, -13.201], [-1.408, 2.372, -12.947], [-8.015, 2.966, -12.73], [-6.282, 0.222, -12.678], [-3.292, 5.513, -12.612], [-9.52, 5.459, -12.549], [-6.44, 2.035, -12.523], [-7.771, 4.766, -12.499], [-4.846, 2.852, -12.383], [-1.619, 2.684, -10.933], [-3.18, 5.484, -10.719], [-0.059, 0.012, -10.646], [-8.061, 2.788, -10.634], [-6.252, 0.053, -10.604], [-4.719, 2.816, -10.517], [-7.921, 4.639, -10.134], [-1.59, 4.522, -10.114], [-6.426, 1.886, -10.06], [-0.026, 1.852, -10.057], [-3.141, 1.82, -10.053], [-4.762, 4.65, -9.929], [-1.6, 4.563, -8.147], [-3.165, 1.821, -8.106], [-7.963, 4.625, -8.119], [-0.025, 1.843, -8.1], [-6.382, 1.862, -8.078], [-4.763, 4.613, -8.011], [-7.98, 2.786, -7.487], [-9.562, 5.514, -7.501], [-6.39, 0.021, -7.456], [-4.78, 2.749, -7.46], [-3.158, 5.513, -7.441], [-1.593, 2.753, -7.443], [-6.379, 0.002, -5.496], [-7.976, 2.765, -5.515], [-3.174, 0.0, -5.495], [-4.776, 2.755, -5.501], [-0.004, -0.002, -5.528], [-1.595, 2.763, -5.497], [-7.974, 4.603, -4.878], [0.005, 1.837, -4.879], [-4.782, 4.602, -4.877], [-6.381, 1.845, -4.876], [-1.584, 4.604, -4.866], [-3.187, 1.841, -4.864], [-7.971, 4.602, -2.917], [0.0, 1.841, -2.917], [-4.783, 4.602, -2.917], [-6.377, 1.841, -2.917], [-1.594, 4.602, -2.917], [-3.188, 1.841, -2.917], [-6.377, 0.0, -2.277], [-7.971, 2.761, -2.277], [-3.188, 0.0, -2.277], [-4.783, 2.761, -2.277], [0.0, 0.0, -2.277], [-1.594, 2.761, -2.277], [-6.377, 0.0, -0.32], [-7.971, 2.761, -0.32], [-3.188, 0.0, -0.32], [-4.783, 2.761, -0.32], [0.0, 0.0, -0.32], [-1.594, 2.761, -0.32], [-7.971, 4.602, 0.32], [0.0, 1.841, 0.32], [-4.783, 4.602, 0.32], [-6.377, 1.841, 0.32], [-1.594, 4.602, 0.32], [-3.188, 1.841, 0.32], [-7.971, 4.602, 2.277], [0.0, 1.841, 2.277], [-4.783, 4.602, 2.277], [-6.377, 1.841, 2.277], [-1.594, 4.602, 2.277], [-3.188, 1.841, 2.277], [-6.377, 0.0, 2.917], [-7.971, 2.761, 2.917], [-3.188, 0.0, 2.917], [-4.783, 2.761, 2.917], [0.0, 0.0, 2.917], [-1.594, 2.761, 2.917], [-6.379, -0.005, 4.873], [-7.979, 2.764, 4.859], [-3.184, 0.004, 4.861], [-4.783, 2.757, 4.878], [-0.002, -0.002, 4.877], [-1.596, 2.76, 4.878], [-7.975, 4.594, 5.522], [0.006, 1.842, 5.514], [-4.769, 4.609, 5.493], [-6.397, 1.842, 5.493], [-1.602, 4.604, 5.516], [-3.183, 1.833, 5.518], [-6.416, 1.846, 7.441], [-4.746, 4.607, 7.443], [-9.549, 1.844, 7.463], [-1.621, 4.605, 7.466], [-7.97, 4.592, 7.477], [-3.191, 1.831, 7.487], [-4.819, 2.76, 7.988], [-6.343, -0.0, 8.058], [-0.022, -0.001, 8.088], [-1.572, 2.763, 8.098], [-7.982, 2.764, 8.176], [-3.185, 0.002, 8.18], [-4.907, 2.722, 9.884], [-6.252, 5.494, 9.947], [-0.062, 5.473, 10.002], [-1.55, 2.726, 10.02], [-7.982, 2.793, 10.212], [-3.189, 0.06, 10.224], [-7.927, 4.708, 10.58], [-3.213, 1.955, 10.613], [-1.581, 4.498, 10.784], [-0.011, 1.704, 10.808], [-6.466, 1.711, 10.854], [-4.792, 4.588, 10.875], [-3.482, 3.372, 11.799], [-7.875, 0.59, 11.855], [-5.512, 1.662, 12.532], [-5.766, 4.42, 12.564], [-0.684, 1.724, 12.627], [-1.034, 4.475, 12.631], [-2.014, 0.467, 13.477], [-9.254, 3.231, 13.485], [-4.458, 3.223, 13.479], [-6.834, 0.462, 13.483], [-3.552, 4.894, 14.119], [-7.725, 2.138, 14.126], [-2.986, 2.089, 14.163], [-8.288, 4.85, 14.182], [-0.547, 3.398, 15.206], [-5.348, 3.383, 15.213], [-1.169, 0.628, 15.208], [-5.919, 0.624, 15.211], [-2.072, 2.29, 15.888], [-6.834, 2.288, 15.91], [-4.436, 5.049, 15.905], [-9.2, 5.05, 15.901], [-3.593, 1.218, 16.585], [-8.366, 1.213, 16.585], [-2.906, 3.973, 16.578], [-7.683, 3.975, 16.598], [-0.508, 5.189, 17.679], [-5.28, 5.176, 17.689], [-1.2, 2.423, 17.676], [-5.992, 2.41, 17.695], [-2.05, 4.114, 18.348], [-6.832, 4.113, 18.365], [-4.437, 1.357, 18.359], [-9.22, 1.356, 18.358], [-3.603, 3.064, 19.014], [-8.389, 3.063, 19.022], [-2.889, 0.298, 19.002], [-7.659, 0.306, 19.016], [-0.489, 1.474, 20.14], [-5.247, 1.479, 20.153], [-1.233, 4.232, 20.135], [-5.989, 4.239, 20.15], [-2.055, 0.441, 20.774], [-6.808, 0.427, 20.798], [-4.433, 3.205, 20.814], [-9.232, 3.192, 20.808], [-3.582, 4.894, 21.5], [-8.414, 4.929, 21.424], [-2.861, 2.16, 21.448], [-7.614, 2.176, 21.427]]}, "structure_relaxed_in_r2scan": {"lattice_angstrom": [[0.0, 5.523, 0.0], [-9.565, 0.0, 0.0], [-1.082, -1.997, 38.492]], "species": ["O", "O", "O", "O", "Rh", "Rh", "Rh", "Rh", "O", "O", "O", "O", "O", "O", "O", "O", "Ga", "Ga", "Ga", "Ga", "Ga", "O", "O", "Ga", "N", "N", "N", "N", "N", "N", "Ga", "Ga", "Ga", "Ga", "Ga", "Ga", "N", "N", "N", "N", "N", "N", "Ga", "Ga", "Ga", "Ga", "Ga", "Ga", "N", "N", "N", "N", "N", "N", "Ga", "Ga", "Ga", "Ga", "Ga", "Ga", "N", "N", "N", "N", "N", "N", "Ga", "Ga", "Ga", "Ga", "Ga", "Ga", "N", "N", "N", "N", "N", "N", "Ga", "Ga", "Ga", "Ga", "Ga", "Ga", "N", "N", "N", "N", "N", "N", "Ga", "Ga", "Ga", "Ga", "Ga", "Ga", "N", "N", "N", "N", "N", "N", "Ga", "Ga", "Ga", "Ga", "Ga", "Ga", "N", "N", "N", "N", "N", "N", "Ga", "Ga", "Ga", "Ga", "Ga", "Ga", "O", "N", "N", "N", "N", "N", "Ga", "Ga", "Ga", "Ga", "Ga", "Ga", "O", "O", "O", "O", "O", "O", "Rh", "Rh", "Rh", "Rh", "O", "O", "O", "O", "O", "O", "O", "O", "Rh", "Rh", "Rh", "Rh", "O", "O", "O", "O", "O", "O", "O", "O", "Rh", "Rh", "Rh", "Rh", "O", "O", "O", "O", "O", "O", "O", "O", "Rh", "Rh", "Rh", "Rh", "O", "O", "O", "O"], "cartesian_positions_angstrom": [[-9.031, 5.348, -15.916], [-0.131, 2.557, -15.929], [-4.866, 2.595, -15.92], [-4.195, 5.348, -15.872], [-5.78, 4.276, -15.288], [-3.394, 1.571, -15.236], [-8.103, 1.487, -15.281], [-0.934, 4.181, -15.23], [-7.29, 3.141, -14.642], [-6.633, 0.374, -14.62], [-2.399, 3.111, -14.398], [-1.76, 0.454, -13.509], [-0.279, 3.849, -13.338], [-9.09, 1.545, -13.372], [-4.072, 1.516, -13.313], [-4.834, 4.494, -13.226], [-1.404, 2.371, -12.946], [-8.025, 2.968, -12.705], [-6.275, 0.217, -12.654], [-3.305, 5.498, -12.637], [-9.507, 5.471, -12.555], [-6.455, 2.026, -12.536], [-7.77, 4.77, -12.529], [-4.863, 2.85, -12.396], [-1.619, 2.683, -10.936], [-3.183, 5.479, -10.74], [-0.055, 0.014, -10.653], [-8.063, 2.786, -10.639], [-6.256, 0.045, -10.607], [-4.725, 2.809, -10.532], [-7.926, 4.638, -10.118], [-1.593, 4.526, -10.122], [-6.426, 1.881, -10.055], [-0.033, 1.853, -10.05], [-3.146, 1.815, -10.064], [-4.759, 4.642, -9.932], [-1.601, 4.562, -8.155], [-3.167, 1.817, -8.116], [-7.963, 4.622, -8.118], [-0.025, 1.84, -8.099], [-6.384, 1.86, -8.081], [-4.763, 4.609, -8.018], [-7.981, 2.781, -7.48], [-9.566, 5.51, -7.496], [-6.387, 0.017, -7.453], [-4.778, 2.746, -7.459], [-3.159, 5.51, -7.442], [-1.597, 2.75, -7.444], [-6.378, 0.0, -5.497], [-7.977, 2.763, -5.515], [-3.175, -0.001, -5.498], [-4.776, 2.753, -5.504], [-0.005, -0.004, -5.528], [-1.596, 2.761, -5.501], [-7.975, 4.602, -4.875], [0.002, 1.836, -4.877], [-4.781, 4.6, -4.875], [-6.381, 1.843, -4.874], [-1.586, 4.601, -4.864], [-3.187, 1.839, -4.863], [-7.971, 4.602, -2.917], [0.0, 1.841, -2.917], [-4.783, 4.602, -2.917], [-6.377, 1.841, -2.917], [-1.594, 4.602, -2.917], [-3.188, 1.841, -2.917], [-6.377, 0.0, -2.277], [-7.971, 2.761, -2.277], [-3.188, 0.0, -2.277], [-4.783, 2.761, -2.277], [0.0, 0.0, -2.277], [-1.594, 2.761, -2.277], [-6.377, 0.0, -0.32], [-7.971, 2.761, -0.32], [-3.188, 0.0, -0.32], [-4.783, 2.761, -0.32], [0.0, 0.0, -0.32], [-1.594, 2.761, -0.32], [-7.971, 4.602, 0.32], [0.0, 1.841, 0.32], [-4.783, 4.602, 0.32], [-6.377, 1.841, 0.32], [-1.594, 4.602, 0.32], [-3.188, 1.841, 0.32], [-7.971, 4.602, 2.277], [0.0, 1.841, 2.277], [-4.783, 4.602, 2.277], [-6.377, 1.841, 2.277], [-1.594, 4.602, 2.277], [-3.188, 1.841, 2.277], [-6.377, 0.0, 2.917], [-7.971, 2.761, 2.917], [-3.188, 0.0, 2.917], [-4.783, 2.761, 2.917], [0.0, 0.0, 2.917], [-1.594, 2.761, 2.917], [-6.378, -0.004, 4.875], [-7.977, 2.766, 4.86], [-3.183, 0.006, 4.862], [-4.782, 2.757, 4.878], [-0.001, -0.001, 4.878], [-1.594, 2.761, 4.879], [-7.975, 4.595, 5.52], [0.007, 1.844, 5.512], [-4.767, 4.61, 5.491], [-6.396, 1.844, 5.491], [-1.602, 4.605, 5.514], [-3.182, 1.834, 5.516], [-6.412, 1.848, 7.442], [-4.744, 4.608, 7.442], [-9.547, 1.848, 7.463], [-1.618, 4.608, 7.465], [-7.969, 4.594, 7.477], [-3.189, 1.833, 7.487], [-4.815, 2.762, 7.984], [-6.342, -0.0, 8.055], [-0.021, 0.002, 8.089], [-1.568, 2.766, 8.098], [-7.979, 2.764, 8.171], [-3.184, 0.003, 8.175], [-4.901, 2.72, 9.882], [-6.254, 5.486, 9.945], [-0.059, 5.475, 10.002], [-1.546, 2.729, 10.019], [-7.974, 2.786, 10.208], [-3.192, 0.056, 10.219], [-7.927, 4.701, 10.584], [-3.207, 1.95, 10.614], [-1.584, 4.501, 10.788], [-0.003, 1.706, 10.813], [-6.465, 1.697, 10.846], [-4.787, 4.574, 10.862], [-3.466, 3.357, 11.81], [-7.882, 0.568, 11.868], [-5.53, 1.685, 12.529], [-5.74, 4.446, 12.563], [-0.68, 1.744, 12.627], [-1.03, 4.5, 12.629], [-2.02, 0.47, 13.478], [-9.249, 3.233, 13.485], [-4.458, 3.222, 13.481], [-6.826, 0.461, 13.488], [-3.513, 4.863, 14.156], [-7.757, 2.11, 14.163], [-3.017, 2.048, 14.18], [-8.252, 4.81, 14.199], [-0.652, 3.494, 15.141], [-5.39, 3.429, 15.198], [-1.055, 0.734, 15.139], [-5.873, 0.67, 15.192], [-2.074, 2.285, 15.885], [-6.824, 2.291, 15.912], [-4.445, 5.054, 15.907], [-9.198, 5.046, 15.895], [-3.538, 1.166, 16.62], [-8.314, 1.168, 16.614], [-2.961, 3.927, 16.607], [-7.733, 3.926, 16.631], [-0.56, 5.233, 17.631], [-5.332, 5.223, 17.661], [-1.152, 2.472, 17.627], [-5.936, 2.46, 17.67], [-2.055, 4.116, 18.346], [-6.831, 4.11, 18.372], [-4.434, 1.356, 18.365], [-9.224, 1.356, 18.353], [-3.545, 3.01, 19.062], [-8.347, 3.017, 19.056], [-2.947, 0.247, 19.054], [-7.708, 0.257, 19.057], [-0.552, 1.53, 20.105], [-5.297, 1.521, 20.128], [-1.179, 4.293, 20.102], [-5.931, 4.284, 20.126], [-2.064, 0.435, 20.795], [-6.807, 0.419, 20.799], [-4.425, 3.19, 20.833], [-9.244, 3.194, 20.803], [-3.532, 4.838, 21.554], [-8.357, 4.867, 21.462], [-2.925, 2.099, 21.514], [-7.67, 2.118, 21.454]]}}, {"contact_face": "(101)", "contact_strains_percent": [1.4, -5.2], "area_angstrom2": 70.4, "formula": "Ga72N62O58Rh24", "electron_barrier_eV": -0.04, "hole_barrier_eV": 3.19, "interface_energy_J_per_m2": -1.07, "rough_electron_barrier_at_the_opposite_face_eV": 1.94, "k_mesh": [6, 2, 1], "largest_force_eV_per_angstrom": 0.073, "relaxation_settled": true, "thickest_mixed_layer_angstrom": 1.1, "contact_atoms": 82, "contact_atoms_over_3.6_angstrom_from_the_semiconductors": 44, "structure_from_the_learned_potential": {"lattice_angstrom": [[0.0, 5.523, 0.0], [-12.754, 0.0, 0.0], [6.368, -0.247, 34.166]], "species": ["O", "O", "O", "O", "O", "Rh", "Rh", "Rh", "Rh", "Rh", "Rh", "O", "O", "O", "O", "O", "O", "O", "O", "O", "O", "O", "Ga", "Ga", "Ga", "Ga", "Ga", "Ga", "Ga", "O", "O", "Ga", "N", "N", "N", "N", "N", "N", "N", "N", "Ga", "Ga", "Ga", "Ga", "Ga", "Ga", "Ga", "Ga", "N", "N", "N", "N", "N", "N", "N", "N", "Ga", "Ga", "Ga", "Ga", "Ga", "Ga", "Ga", "Ga", "N", "N", "N", "N", "N", "N", "N", "N", "Ga", "Ga", "Ga", "Ga", "Ga", "Ga", "Ga", "Ga", "N", "N", "N", "N", "N", "N", "N", "N", "Ga", "Ga", "Ga", "Ga", "Ga", "Ga", "Ga", "Ga", "N", "N", "N", "N", "N", "N", "N", "N", "Ga", "Ga", "Ga", "Ga", "Ga", "Ga", "Ga", "Ga", "N", "N", "N", "N", "N", "N", "N", "N", "Ga", "Ga", "Ga", "Ga", "Ga", "Ga", "Ga", "Ga", "N", "N", "N", "N", "N", "N", "N", "N", "Ga", "Ga", "Ga", "Ga", "Ga", "Ga", "Ga", "Ga", "N", "N", "N", "N", "N", "N", "O", "Ga", "Ga", "Ga", "Ga", "Ga", "Ga", "Ga", "Ga", "O", "O", "O", "O", "O", "O", "O", "O", "O", "Rh", "Rh", "Rh", "Rh", "Rh", "Rh", "O", "O", "O", "O", "O", "O", "O", "O", "O", "O", "O", "O", "Rh", "Rh", "Rh", "Rh", "Rh", "Rh", "O", "O", "O", "O", "O", "O", "O", "O", "O", "O", "O", "O", "Rh", "Rh", "Rh", "Rh", "Rh", "Rh", "O", "O", "O", "O", "O", "O"], "cartesian_positions_angstrom": [[-0.216, 4.427, -13.677], [-8.64, 1.581, -13.62], [-4.712, 4.199, -13.578], [-12.822, 1.574, -13.506], [-8.761, 4.249, -13.524], [-3.457, 2.994, -12.831], [-11.856, 3.165, -12.85], [-9.601, 0.222, -12.694], [-1.373, 0.252, -12.776], [-7.361, 3.066, -12.816], [-6.021, 5.31, -12.708], [-6.164, 1.653, -12.232], [-2.763, 1.436, -12.079], [-2.286, 4.269, -12.029], [-8.486, 0.655, -10.996], [-12.402, 3.547, -10.885], [-0.61, 0.325, -10.812], [-7.597, 2.979, -10.674], [-11.006, 1.131, -10.741], [-6.128, 5.316, -10.533], [-9.8, 3.896, -10.669], [-4.614, 2.741, -10.535], [-3.188, 1.658, -9.97], [-6.272, 1.719, -10.265], [-1.64, 4.493, -10.073], [-9.442, 2.074, -10.159], [-8.042, 4.665, -10.068], [-11.293, 4.841, -10.113], [-12.736, 1.905, -10.049], [-3.316, 5.378, -10.079], [-1.726, 2.674, -9.96], [-4.777, 4.397, -9.737], [-6.369, 1.799, -8.227], [-9.524, 1.904, -8.209], [-7.991, 4.635, -8.143], [-11.185, 4.674, -8.175], [-12.677, 1.847, -8.102], [-1.552, 4.619, -8.059], [-3.241, 1.78, -7.973], [-4.831, 4.514, -7.876], [-1.593, 2.748, -7.525], [-3.167, 5.474, -7.402], [-7.931, 2.773, -7.524], [-11.127, 2.814, -7.508], [-9.582, 0.059, -7.516], [-6.411, 0.01, -7.437], [-0.004, 0.028, -7.432], [-4.811, 2.658, -7.365], [-9.568, 0.022, -5.553], [-11.14, 2.787, -5.543], [-6.397, 0.008, -5.495], [-7.962, 2.769, -5.556], [-3.184, -0.026, -5.456], [-4.8, 2.728, -5.441], [0.011, 0.01, -5.49], [-1.584, 2.752, -5.523], [-11.152, 4.618, -4.876], [0.009, 1.858, -4.882], [-7.985, 4.606, -4.882], [-9.56, 1.857, -4.888], [-4.79, 4.592, -4.868], [-6.396, 1.836, -4.847], [-1.583, 4.583, -4.869], [-3.168, 1.826, -4.868], [-11.16, 4.602, -2.917], [0.0, 1.841, -2.917], [-7.971, 4.602, -2.917], [-9.565, 1.841, -2.917], [-4.783, 4.602, -2.917], [-6.377, 1.841, -2.917], [-1.594, 4.602, -2.917], [-3.188, 1.841, -2.917], [-9.565, 0.0, -2.277], [-11.16, 2.761, -2.277], [-6.377, 0.0, -2.277], [-7.971, 2.761, -2.277], [-3.188, 0.0, -2.277], [-4.783, 2.761, -2.277], [0.0, 0.0, -2.277], [-1.594, 2.761, -2.277], [-9.565, 0.0, -0.32], [-11.16, 2.761, -0.32], [-6.377, 0.0, -0.32], [-7.971, 2.761, -0.32], [-3.188, 0.0, -0.32], [-4.783, 2.761, -0.32], [0.0, 0.0, -0.32], [-1.594, 2.761, -0.32], [-11.16, 4.602, 0.32], [0.0, 1.841, 0.32], [-7.971, 4.602, 0.32], [-9.565, 1.841, 0.32], [-4.783, 4.602, 0.32], [-6.377, 1.841, 0.32], [-1.594, 4.602, 0.32], [-3.188, 1.841, 0.32], [-11.16, 4.602, 2.277], [0.0, 1.841, 2.277], [-7.971, 4.602, 2.277], [-9.565, 1.841, 2.277], [-4.783, 4.602, 2.277], [-6.377, 1.841, 2.277], [-1.594, 4.602, 2.277], [-3.188, 1.841, 2.277], [-9.565, 0.0, 2.917], [-11.16, 2.761, 2.917], [-6.377, 0.0, 2.917], [-7.971, 2.761, 2.917], [-3.188, 0.0, 2.917], [-4.783, 2.761, 2.917], [0.0, 0.0, 2.917], [-1.594, 2.761, 2.917], [-9.582, -0.002, 4.912], [-11.178, 2.763, 4.885], [-6.359, -0.002, 4.872], [-7.964, 2.752, 4.865], [-3.186, -0.003, 4.879], [-4.776, 2.762, 4.87], [-0.012, 0.006, 4.886], [-1.591, 2.763, 4.904], [-11.209, 4.591, 5.495], [-0.007, 1.832, 5.552], [-7.943, 4.592, 5.44], [-9.572, 1.877, 5.466], [-4.764, 4.592, 5.513], [-6.357, 1.84, 5.49], [-1.601, 4.612, 5.534], [-3.194, 1.832, 5.508], [-6.357, 1.844, 7.436], [-7.968, 4.597, 7.409], [-3.219, 1.818, 7.472], [-9.563, 1.862, 7.454], [-4.778, 4.578, 7.481], [-1.594, 4.633, 7.505], [-12.739, 1.833, 7.529], [-11.187, 4.6, 7.527], [-9.564, 0.002, 7.683], [-4.786, 2.748, 8.102], [-1.63, 2.77, 8.055], [-7.937, 2.763, 8.084], [-6.377, 0.007, 8.056], [-11.138, 2.757, 8.182], [-3.21, 5.518, 8.158], [-0.022, 0.003, 8.234], [-1.708, 2.772, 9.943], [-7.928, 2.777, 9.941], [-6.384, -0.023, 9.933], [-11.12, 2.704, 10.109], [-3.28, 0.004, 10.147], [-0.07, 5.522, 10.286], [-4.731, 2.78, 10.142], [-0.101, 1.897, 10.652], [-4.895, 4.647, 10.733], [-6.738, 1.613, 10.838], [-3.118, 1.823, 10.78], [-1.727, 4.519, 10.872], [-9.547, 2.035, 11.117], [-7.673, 4.4, 11.03], [-11.619, 4.26, 11.191], [-8.41, 0.56, 11.636], [-0.268, 3.25, 11.982], [-8.685, 3.306, 12.156], [-6.078, 4.462, 12.287], [-2.573, 1.855, 12.593], [-2.477, 4.554, 12.627], [-6.192, 1.694, 12.624], [-10.797, 4.715, 12.752], [-10.732, 1.87, 12.752], [-7.536, 0.548, 13.585], [-1.356, 3.267, 13.638], [-11.88, 0.571, 13.68], [-5.354, 3.172, 13.65], [-3.475, 0.459, 13.678], [-9.744, 3.317, 13.729], [-0.337, 4.737, 14.471], [-8.591, 1.936, 14.517], [-8.732, 4.772, 14.511], [-0.172, 1.988, 14.524], [-4.485, 4.641, 14.589], [-4.437, 1.849, 14.644], [-2.387, 0.738, 15.306], [-6.597, 0.694, 15.32], [-10.894, 0.75, 15.349], [-2.33, 3.456, 15.34], [-6.507, 3.486, 15.268], [-10.778, 3.483, 15.382], [-3.416, 2.133, 16.273], [-7.585, 2.154, 16.202], [-11.931, 2.182, 16.216], [-5.497, 4.89, 16.247], [-9.75, 4.943, 16.202], [-1.313, 4.919, 16.185], [-4.516, 0.81, 17.178], [-8.715, 0.844, 17.078], [-0.32, 0.864, 17.069], [-4.395, 3.584, 17.174], [-8.606, 3.617, 17.086], [-0.146, 3.642, 17.067], [-2.424, 2.357, 17.944], [-6.654, 2.344, 17.961], [-10.955, 2.342, 17.918], [-2.255, 5.116, 17.938], [-6.481, 5.112, 17.953], [-10.704, 5.128, 17.895], [-3.369, 3.823, 18.857], [-7.644, 3.836, 18.815], [-11.89, 3.852, 18.737], [-5.508, 1.045, 18.879], [-9.761, 1.097, 18.765], [-1.296, 1.066, 18.796], [-4.533, 2.52, 19.706], [-8.866, 2.542, 19.673], [-0.348, 2.594, 19.562], [-4.35, 5.25, 19.814], [-8.656, 5.319, 19.664], [-0.043, 5.343, 19.586]]}, "structure_relaxed_in_r2scan": {"lattice_angstrom": [[0.0, 5.523, 0.0], [-12.754, 0.0, 0.0], [6.305, -0.246, 34.254]], "species": ["O", "O", "O", "O", "O", "Rh", "Rh", "Rh", "Rh", "Rh", "Rh", "O", "O", "O", "O", "O", "O", "O", "O", "O", "O", "O", "Ga", "Ga", "Ga", "Ga", "Ga", "Ga", "Ga", "O", "O", "Ga", "N", "N", "N", "N", "N", "N", "N", "N", "Ga", "Ga", "Ga", "Ga", "Ga", "Ga", "Ga", "Ga", "N", "N", "N", "N", "N", "N", "N", "N", "Ga", "Ga", "Ga", "Ga", "Ga", "Ga", "Ga", "Ga", "N", "N", "N", "N", "N", "N", "N", "N", "Ga", "Ga", "Ga", "Ga", "Ga", "Ga", "Ga", "Ga", "N", "N", "N", "N", "N", "N", "N", "N", "Ga", "Ga", "Ga", "Ga", "Ga", "Ga", "Ga", "Ga", "N", "N", "N", "N", "N", "N", "N", "N", "Ga", "Ga", "Ga", "Ga", "Ga", "Ga", "Ga", "Ga", "N", "N", "N", "N", "N", "N", "N", "N", "Ga", "Ga", "Ga", "Ga", "Ga", "Ga", "Ga", "Ga", "N", "N", "N", "N", "N", "N", "N", "N", "Ga", "Ga", "Ga", "Ga", "Ga", "Ga", "Ga", "Ga", "N", "N", "N", "N", "N", "N", "O", "Ga", "Ga", "Ga", "Ga", "Ga", "Ga", "Ga", "Ga", "O", "O", "O", "O", "O", "O", "O", "O", "O", "Rh", "Rh", "Rh", "Rh", "Rh", "Rh", "O", "O", "O", "O", "O", "O", "O", "O", "O", "O", "O", "O", "Rh", "Rh", "Rh", "Rh", "Rh", "Rh", "O", "O", "O", "O", "O", "O", "O", "O", "O", "O", "O", "O", "Rh", "Rh", "Rh", "Rh", "Rh", "Rh", "O", "O", "O", "O", "O", "O"], "cartesian_positions_angstrom": [[-0.171, 4.442, -13.714], [-8.542, 1.632, -13.68], [-4.729, 4.168, -13.611], [-12.673, 1.496, -13.455], [-8.858, 4.201, -13.486], [-3.434, 3.004, -12.868], [-11.833, 3.152, -12.882], [-9.562, 0.315, -12.815], [-1.35, 0.276, -12.819], [-7.359, 3.095, -12.86], [-5.964, 5.373, -12.745], [-6.13, 1.683, -12.271], [-2.745, 1.441, -12.148], [-2.28, 4.287, -12.103], [-8.531, 0.653, -11.023], [-12.387, 3.537, -10.906], [-0.639, 0.333, -10.832], [-7.575, 2.985, -10.709], [-11.043, 1.113, -10.584], [-6.134, 5.338, -10.57], [-9.791, 3.856, -10.55], [-4.592, 2.753, -10.541], [-3.188, 1.666, -9.954], [-6.255, 1.742, -10.3], [-1.651, 4.498, -10.107], [-9.455, 2.047, -10.134], [-8.063, 4.658, -10.093], [-11.291, 4.82, -10.096], [-12.747, 1.901, -10.052], [-3.321, 5.394, -10.122], [-1.735, 2.682, -10.0], [-4.784, 4.416, -9.77], [-6.366, 1.805, -8.238], [-9.52, 1.887, -8.174], [-7.987, 4.635, -8.151], [-11.197, 4.658, -8.145], [-12.702, 1.85, -8.09], [-1.565, 4.62, -8.072], [-3.239, 1.786, -7.971], [-4.83, 4.523, -7.901], [-1.595, 2.755, -7.522], [-3.172, 5.474, -7.412], [-7.93, 2.773, -7.532], [-11.134, 2.8, -7.51], [-9.585, 0.042, -7.518], [-6.412, 0.014, -7.458], [-0.014, 0.026, -7.436], [-4.817, 2.668, -7.382], [-9.569, 0.015, -5.545], [-11.143, 2.779, -5.534], [-6.397, 0.009, -5.502], [-7.96, 2.769, -5.551], [-3.188, -0.026, -5.459], [-4.802, 2.732, -5.447], [0.005, 0.008, -5.484], [-1.588, 2.754, -5.514], [-11.156, 4.613, -4.883], [0.006, 1.855, -4.887], [-7.984, 4.605, -4.89], [-9.56, 1.854, -4.897], [-4.794, 4.593, -4.876], [-6.396, 1.836, -4.856], [-1.587, 4.585, -4.873], [-3.174, 1.828, -4.876], [-11.16, 4.602, -2.917], [0.0, 1.841, -2.917], [-7.971, 4.602, -2.917], [-9.565, 1.841, -2.917], [-4.783, 4.602, -2.917], [-6.377, 1.841, -2.917], [-1.594, 4.602, -2.917], [-3.188, 1.841, -2.917], [-9.565, 0.0, -2.277], [-11.16, 2.761, -2.277], [-6.377, 0.0, -2.277], [-7.971, 2.761, -2.277], [-3.188, 0.0, -2.277], [-4.783, 2.761, -2.277], [0.0, 0.0, -2.277], [-1.594, 2.761, -2.277], [-9.565, 0.0, -0.32], [-11.16, 2.761, -0.32], [-6.377, 0.0, -0.32], [-7.971, 2.761, -0.32], [-3.188, 0.0, -0.32], [-4.783, 2.761, -0.32], [0.0, 0.0, -0.32], [-1.594, 2.761, -0.32], [-11.16, 4.602, 0.32], [0.0, 1.841, 0.32], [-7.971, 4.602, 0.32], [-9.565, 1.841, 0.32], [-4.783, 4.602, 0.32], [-6.377, 1.841, 0.32], [-1.594, 4.602, 0.32], [-3.188, 1.841, 0.32], [-11.16, 4.602, 2.277], [0.0, 1.841, 2.277], [-7.971, 4.602, 2.277], [-9.565, 1.841, 2.277], [-4.783, 4.602, 2.277], [-6.377, 1.841, 2.277], [-1.594, 4.602, 2.277], [-3.188, 1.841, 2.277], [-9.565, 0.0, 2.917], [-11.16, 2.761, 2.917], [-6.377, 0.0, 2.917], [-7.971, 2.761, 2.917], [-3.188, 0.0, 2.917], [-4.783, 2.761, 2.917], [0.0, 0.0, 2.917], [-1.594, 2.761, 2.917], [-9.577, -0.002, 4.905], [-11.172, 2.764, 4.885], [-6.356, -0.004, 4.869], [-7.96, 2.751, 4.864], [-3.181, -0.006, 4.874], [-4.771, 2.76, 4.862], [-0.006, 0.004, 4.884], [-1.586, 2.761, 4.901], [-11.203, 4.592, 5.508], [-0.002, 1.83, 5.557], [-7.94, 4.593, 5.45], [-9.568, 1.874, 5.476], [-4.759, 4.588, 5.517], [-6.348, 1.84, 5.496], [-1.596, 4.612, 5.54], [-3.192, 1.829, 5.511], [-6.343, 1.844, 7.432], [-7.959, 4.596, 7.41], [-3.211, 1.814, 7.461], [-9.556, 1.864, 7.454], [-4.768, 4.573, 7.471], [-1.586, 4.63, 7.502], [-12.73, 1.83, 7.523], [-11.179, 4.6, 7.531], [-9.552, 0.004, 7.715], [-4.771, 2.746, 8.123], [-1.624, 2.763, 8.064], [-7.922, 2.758, 8.099], [-6.363, 0.006, 8.066], [-11.133, 2.752, 8.202], [-3.205, 5.516, 8.168], [-0.018, 0.001, 8.251], [-1.694, 2.753, 9.939], [-7.918, 2.76, 9.944], [-6.365, -0.041, 9.93], [-11.128, 2.697, 10.119], [-3.266, -0.002, 10.136], [-0.065, 5.512, 10.272], [-4.678, 2.788, 10.098], [-0.102, 1.881, 10.688], [-4.872, 4.632, 10.742], [-6.8, 1.554, 10.876], [-3.106, 1.811, 10.798], [-1.721, 4.499, 10.889], [-9.579, 2.011, 11.156], [-7.654, 4.364, 11.045], [-11.623, 4.248, 11.228], [-8.432, 0.532, 11.604], [-0.292, 3.254, 11.98], [-8.716, 3.309, 12.15], [-6.061, 4.434, 12.246], [-2.533, 1.814, 12.584], [-2.514, 4.528, 12.622], [-6.225, 1.668, 12.644], [-10.83, 4.705, 12.786], [-10.725, 1.855, 12.772], [-7.584, 0.53, 13.64], [-1.368, 3.254, 13.651], [-11.903, 0.565, 13.708], [-5.394, 3.165, 13.67], [-3.477, 0.45, 13.702], [-9.753, 3.303, 13.746], [-0.41, 4.771, 14.47], [-8.598, 1.946, 14.543], [-8.802, 4.793, 14.546], [-0.141, 2.016, 14.529], [-4.561, 4.672, 14.586], [-4.415, 1.875, 14.647], [-2.418, 0.737, 15.322], [-6.668, 0.687, 15.368], [-10.946, 0.738, 15.405], [-2.304, 3.437, 15.381], [-6.546, 3.492, 15.258], [-10.735, 3.455, 15.438], [-3.44, 2.143, 16.295], [-7.619, 2.17, 16.25], [-11.952, 2.196, 16.246], [-5.532, 4.894, 16.264], [-9.768, 4.945, 16.249], [-1.332, 4.921, 16.216], [-4.582, 0.842, 17.179], [-8.751, 0.863, 17.148], [-0.403, 0.92, 17.062], [-4.38, 3.622, 17.17], [-8.574, 3.67, 17.119], [-0.109, 3.694, 17.075], [-2.522, 2.339, 18.002], [-6.73, 2.335, 18.026], [-11.04, 2.331, 17.979], [-2.199, 5.089, 18.016], [-6.443, 5.087, 18.011], [-10.685, 5.113, 17.963], [-3.403, 3.842, 18.891], [-7.655, 3.865, 18.861], [-11.92, 3.89, 18.783], [-5.535, 1.065, 18.901], [-9.799, 1.113, 18.805], [-1.298, 1.111, 18.82], [-4.632, 2.577, 19.713], [-8.926, 2.598, 19.702], [-0.461, 2.704, 19.574], [-4.293, 5.343, 19.778], [-8.62, 5.373, 19.687], [0.03, 5.46, 19.617]]}}], "notes_on_the_results": {"notes": ["at electron barriers under 0.29 eV the Fermi level is inside r²SCAN's own conduction band, whose electrons may hold the barrier up", "a negative interface energy may mean that the two crystals gain by reacting, or may come from where a free chemical potential was put in its range. The barrier is that of the arrangements found, and another search could give a different one", "the search could add or remove atoms at the chemical potentials given, as if from a reservoir, and the interface energy includes what that gained; had the two crystals been their only source, with pure elements left over, the same cells would give 0.16 J/m², or less if those elements reacted in turn"]}, "run_times": ["structure search with the learned potential PET-MAD, 2 runs (182 to 216 atoms): 1,053 to 1,407 s each on 16 vCPUs (AMD EPYC).", "r²SCAN relaxation in our DFT code, 2 runs (182 to 216 atoms): 310 to 563 s each on 16 vCPUs (Intel Xeon).", "r²SCAN single point in our DFT code (182 atoms): 1,273 s on 16 vCPUs (AMD EPYC).", "r²SCAN single point in our DFT code (216 atoms): 355 s on 16 vCPUs (AMD EPYC)."]}